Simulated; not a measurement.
{"material": "amorphous BNbO₄ on GaN", "family": "amorphous insulators on GaN and silicon carbide", "design": {"channel": "GaN", "host": "B", "guest": "Nb", "share": 0.5, "nitrogen": 0}, "what": "one periodic stack of amorphous BNbO₄ and GaN(0001), with two interfaces", "formula": "Ga120Nb19B19H18N120O85", "method": "Quenched from the melt with the learned potential PET-MAD, and partly relaxed in r²SCAN with the channel's inner planes held. The barriers use this stack's line-up, HSE06 edges for the channel, and dielectric-dependent PBE0 edges for the vibrating glass. The channel is two mirrored halves, whose backs are capped with hydrogen and face each other across a gap.", "check_against_measurements": {"summary": "Barriers for holes were compared with 18 photoemission values from three groups, mostly of simple oxides on GaN. A change of insulator within one group's values was 0.63 eV off, against 1.03 eV for predicting no change, but among the metal oxides alone it was hardly better than predicting no change. Barriers for electrons failed the same check (1.6 eV off, no better than no change), and oxynitrides, the interface's own dipole and the other properties are unchecked.", "properties": {"barrier for holes": {"bar": "missed, with an error in a change of 0.63 eV, where 0.5 was allowed and predicting no change gives 1.03", "least_change_taken_as_resolved": "0.65 eV"}}, "failed": {"barrier for electrons": "an error in a change of 1.63 eV, against a bar of 0.50 and 1.60 for predicting no change"}}, "known_limit": "Against 12 measured cases on GaN and SiC, ten of this method's conduction edges were within about 0.8 eV, as often high as low. MgO's was about 3 eV too low, and that of an oxide of Al and Ti 1.5 eV too high. So a change in the barrier for electrons between insulators was no better than predicting none.", "caveats": ["By our own rule, a cell is partly crystallised if its cations' strongest Bragg peak is over half a perfect crystal's. Glassy ones have 0.15 to 0.4 of it, and some lie between.", "The hybrid's gaps of these glasses can miss those of real films by about 2 eV either way. Silica's is 9.9 eV against a measured 8.9 (Afanas'ev and Stesmans, 2000), and MgO's barriers on GaN are 2.3 eV for holes and 0.1 for electrons, against a measured 1.2 and 2.8 (Supardan and colleagues, 2019)."], "quench_ps": 13.8, "partly_crystallised": false, "strongest_bragg_peak_of_the_cations": 0.199, "barriers_ev": {"electrons": 1.298, "holes": 1.563}, "r2scan_gap_at_one_k_point_ev": 2.162, "largest_force_left_ev_angstrom": 0.267, "structure_from_learned_potential": {"lattice_angstrom": [[9.567, 5.524, 0.0], [-9.567, 5.524, 0.0], [0.0, 0.0, 47.423]], "sites_fractional": [["Ga", 0.0008, 0.4991, 0.5926], ["Ga", 0.1666, 0.8373, 0.5917], ["Ga", 0.9966, 0.0003, 0.5905], ["Ga", 0.1707, 0.3327, 0.5922], ["Ga", 0.3424, 0.6733, 0.593], ["Ga", 0.328, 0.1647, 0.5894], ["Ga", 0.4997, 0.4972, 0.5914], ["Ga", 0.6657, 0.8375, 0.5919], ["Ga", 0.5014, 0.0066, 0.59], ["Ga", 0.6613, 0.3296, 0.5882], ["Ga", 0.8322, 0.6709, 0.5924], ["Ga", 0.8376, 0.1744, 0.5927], ["N", 0.1691, 0.6683, 0.5803], ["N", 0.3326, 0.0008, 0.577], ["N", 0.1621, 0.1648, 0.5767], ["N", 0.3358, 0.5032, 0.579], ["N", 0.5021, 0.8403, 0.5775], ["N", 0.4954, 0.3307, 0.5763], ["N", 0.6645, 0.6689, 0.5786], ["N", 0.8304, 0.0044, 0.5784], ["N", 0.6712, 0.1699, 0.577], ["N", 0.8316, 0.5018, 0.5794], ["N", 0.9978, 0.8331, 0.5778], ["N", 0.0061, 0.3364, 0.5783], ["Ga", 0.1675, 0.6669, 0.538], ["Ga", 0.3332, 1.0, 0.5365], ["Ga", 0.1657, 0.1666, 0.5364], ["Ga", 0.3334, 0.5004, 0.5375], ["Ga", 0.5004, 0.834, 0.5369], ["Ga", 0.4989, 0.333, 0.5359], ["Ga", 0.6664, 0.6672, 0.5373], ["Ga", 0.8326, 0.0008, 0.5372], ["Ga", 0.6677, 0.1665, 0.5363], ["Ga", 0.8339, 0.5011, 0.5373], ["Ga", 0.9998, 0.8334, 0.5369], ["Ga", 0.001, 0.3333, 0.5373], ["N", 0.0, 0.5, 0.5234], ["N", 0.1667, 0.8333, 0.5234], ["N", 0.0, 0.0, 0.5234], ["N", 0.1667, 0.3333, 0.5234], ["N", 0.3333, 0.6667, 0.5234], ["N", 0.3333, 0.1667, 0.5234], ["N", 0.5, 0.5, 0.5234], ["N", 0.6667, 0.8333, 0.5234], ["N", 0.5, 0.0, 0.5234], ["N", 0.6667, 0.3333, 0.5234], ["N", 0.8333, 0.6667, 0.5234], ["N", 0.8333, 0.1667, 0.5234], ["Ga", 0.0, 0.5, 0.4821], ["Ga", 0.1667, 0.8333, 0.4821], ["Ga", 0.0, 0.0, 0.4821], ["Ga", 0.1667, 0.3333, 0.4821], ["Ga", 0.3333, 0.6667, 0.4821], ["Ga", 0.3333, 0.1667, 0.4821], ["Ga", 0.5, 0.5, 0.4821], ["Ga", 0.6667, 0.8333, 0.4821], ["Ga", 0.5, 0.0, 0.4821], ["Ga", 0.6667, 0.3333, 0.4821], ["Ga", 0.8333, 0.6667, 0.4821], ["Ga", 0.8333, 0.1667, 0.4821], ["N", 0.1667, 0.6667, 0.4686], ["N", 0.3333, 1.0, 0.4686], ["N", 0.1667, 0.1667, 0.4686], ["N", 0.3333, 0.5, 0.4686], ["N", 0.5, 0.8333, 0.4686], ["N", 0.5, 0.3333, 0.4686], ["N", 0.6667, 0.6667, 0.4686], ["N", 0.8333, 1.0, 0.4686], ["N", 0.6667, 0.1667, 0.4686], ["N", 0.8333, 0.5, 0.4686], ["N", 0.0, 0.8333, 0.4686], ["N", 1.0, 0.3333, 0.4686], ["Ga", 0.1667, 0.6667, 0.4274], ["Ga", 0.3333, 1.0, 0.4274], ["Ga", 0.1667, 0.1667, 0.4274], ["Ga", 0.3333, 0.5, 0.4274], ["Ga", 0.5, 0.8333, 0.4274], ["Ga", 0.5, 0.3333, 0.4274], ["Ga", 0.6667, 0.6667, 0.4274], ["Ga", 0.8333, 1.0, 0.4274], ["Ga", 0.6667, 0.1667, 0.4274], ["Ga", 0.8333, 0.5, 0.4274], ["Ga", 0.0, 0.8333, 0.4274], ["Ga", 1.0, 0.3333, 0.4274], ["N", 0.0, 0.5, 0.4139], ["N", 0.1667, 0.8333, 0.4139], ["N", 0.0, 0.0, 0.4139], ["N", 0.1667, 0.3333, 0.4139], ["N", 0.3333, 0.6667, 0.4139], ["N", 0.3333, 0.1667, 0.4139], ["N", 0.5, 0.5, 0.4139], ["N", 0.6667, 0.8333, 0.4139], ["N", 0.5, 0.0, 0.4139], ["N", 0.6667, 0.3333, 0.4139], ["N", 0.8333, 0.6667, 0.4139], ["N", 0.8333, 0.1667, 0.4139], ["Ga", 0.0, 0.5, 0.3726], ["Ga", 0.1667, 0.8333, 0.3726], ["Ga", 0.0, 0.0, 0.3726], ["Ga", 0.1667, 0.3333, 0.3726], ["Ga", 0.3333, 0.6667, 0.3726], ["Ga", 0.3333, 0.1667, 0.3726], ["Ga", 0.5, 0.5, 0.3726], ["Ga", 0.6667, 0.8333, 0.3726], ["Ga", 0.5, 0.0, 0.3726], ["Ga", 0.6667, 0.3333, 0.3726], ["Ga", 0.8333, 0.6667, 0.3726], ["Ga", 0.8333, 0.1667, 0.3726], ["N", 0.1667, 0.6667, 0.3591], ["N", 0.3333, 1.0, 0.3591], ["N", 0.1667, 0.1667, 0.3591], ["N", 0.3333, 0.5, 0.3591], ["N", 0.5, 0.8333, 0.3591], ["N", 0.5, 0.3333, 0.3591], ["N", 0.6667, 0.6667, 0.3591], ["N", 0.8333, 1.0, 0.3591], ["N", 0.6667, 0.1667, 0.3591], ["N", 0.8333, 0.5, 0.3591], ["N", 0.0, 0.8333, 0.3591], ["N", 1.0, 0.3333, 0.3591], ["H", 0.3333, 1.0, 0.3376], ["H", 0.1667, 0.1667, 0.3376], ["H", 0.3333, 0.5, 0.3376], ["H", 0.5, 0.8333, 0.3376], ["H", 0.6667, 0.6667, 0.3376], ["H", 0.6667, 0.1667, 0.3376], ["H", 0.8333, 0.5, 0.3376], ["H", 0.0, 0.8333, 0.3376], ["H", 1.0, 0.3333, 0.3376], ["Ga", 0.9984, 0.5001, 0.0001], ["Ga", 0.166, 0.8312, 0.0009], ["Ga", 0.001, 0.9994, 0.0025], ["Ga", 0.1648, 0.3324, 0.0031], ["Ga", 0.3305, 0.6662, 0.0024], ["Ga", 0.3331, 0.1674, 0.9987], ["Ga", 0.49, 0.4939, 1.0], ["Ga", 0.6655, 0.83, 0.0026], ["Ga", 0.5019, 0.9968, 0.9978], ["Ga", 0.6638, 0.3375, 0.0008], ["Ga", 0.8357, 0.6673, 0.9996], ["Ga", 0.8306, 0.1625, 0.9999], ["N", 0.1638, 0.6654, 0.0149], ["N", 0.3348, 0.9992, 0.0113], ["N", 0.1686, 0.1659, 0.0142], ["N", 0.3322, 0.502, 0.0151], ["N", 0.5001, 0.8339, 0.0143], ["N", 0.4948, 0.3317, 0.0143], ["N", 0.6641, 0.6596, 0.0121], ["N", 0.8331, 0.9986, 0.0145], ["N", 0.6638, 0.1669, 0.0119], ["N", 0.8319, 0.5004, 0.0139], ["N", 0.0009, 0.8321, 0.0147], ["N", 0.9941, 0.3311, 0.0131], ["Ga", 0.1659, 0.6663, 0.0553], ["Ga", 0.334, 0.0002, 0.0539], ["Ga", 0.1679, 0.1665, 0.0551], ["Ga", 0.3341, 0.5008, 0.0556], ["Ga", 0.4999, 0.834, 0.0551], ["Ga", 0.499, 0.3331, 0.0549], ["Ga", 0.6665, 0.6647, 0.0544], ["Ga", 0.8337, 0.0004, 0.0553], ["Ga", 0.666, 0.1666, 0.054], ["Ga", 0.8333, 0.5003, 0.0547], ["Ga", 0.0001, 0.8327, 0.0553], ["Ga", 0.9986, 0.3333, 0.0547], ["N", 0.0, 0.5, 0.0683], ["N", 0.1667, 0.8333, 0.0683], ["N", 0.0, 0.0, 0.0683], ["N", 0.1667, 0.3333, 0.0683], ["N", 0.3333, 0.6667, 0.0683], ["N", 0.3333, 0.1667, 0.0683], ["N", 0.5, 0.5, 0.0683], ["N", 0.6667, 0.8333, 0.0683], ["N", 0.5, 0.0, 0.0683], ["N", 0.6667, 0.3333, 0.0683], ["N", 0.8333, 0.6667, 0.0683], ["N", 0.8333, 0.1667, 0.0683], ["Ga", 0.0, 0.5, 0.1095], ["Ga", 0.1667, 0.8333, 0.1095], ["Ga", 0.0, 0.0, 0.1095], ["Ga", 0.1667, 0.3333, 0.1095], ["Ga", 0.3333, 0.6667, 0.1095], ["Ga", 0.3333, 0.1667, 0.1095], ["Ga", 0.5, 0.5, 0.1095], ["Ga", 0.6667, 0.8333, 0.1095], ["Ga", 0.5, 0.0, 0.1095], ["Ga", 0.6667, 0.3333, 0.1095], ["Ga", 0.8333, 0.6667, 0.1095], ["Ga", 0.8333, 0.1667, 0.1095], ["N", 0.1667, 0.6667, 0.123], ["N", 0.3333, 1.0, 0.123], ["N", 0.1667, 0.1667, 0.123], ["N", 0.3333, 0.5, 0.123], ["N", 0.5, 0.8333, 0.123], ["N", 0.5, 0.3333, 0.123], ["N", 0.6667, 0.6667, 0.123], ["N", 0.8333, 1.0, 0.123], ["N", 0.6667, 0.1667, 0.123], ["N", 0.8333, 0.5, 0.123], ["N", 0.0, 0.8333, 0.123], ["N", 1.0, 0.3333, 0.123], ["Ga", 0.1667, 0.6667, 0.1643], ["Ga", 0.3333, 1.0, 0.1643], ["Ga", 0.1667, 0.1667, 0.1643], ["Ga", 0.3333, 0.5, 0.1643], ["Ga", 0.5, 0.8333, 0.1643], ["Ga", 0.5, 0.3333, 0.1643], ["Ga", 0.6667, 0.6667, 0.1643], ["Ga", 0.8333, 1.0, 0.1643], ["Ga", 0.6667, 0.1667, 0.1643], ["Ga", 0.8333, 0.5, 0.1643], ["Ga", 0.0, 0.8333, 0.1643], ["Ga", 1.0, 0.3333, 0.1643], ["N", 0.0, 0.5, 0.1778], ["N", 0.1667, 0.8333, 0.1778], ["N", 0.0, 0.0, 0.1778], ["N", 0.1667, 0.3333, 0.1778], ["N", 0.3333, 0.6667, 0.1778], ["N", 0.3333, 0.1667, 0.1778], ["N", 0.5, 0.5, 0.1778], ["N", 0.6667, 0.8333, 0.1778], ["N", 0.5, 0.0, 0.1778], ["N", 0.6667, 0.3333, 0.1778], ["N", 0.8333, 0.6667, 0.1778], ["N", 0.8333, 0.1667, 0.1778], ["Ga", 0.0, 0.5, 0.2191], ["Ga", 0.1667, 0.8333, 0.2191], ["Ga", 0.0, 0.0, 0.2191], ["Ga", 0.1667, 0.3333, 0.2191], ["Ga", 0.3333, 0.6667, 0.2191], ["Ga", 0.3333, 0.1667, 0.2191], ["Ga", 0.5, 0.5, 0.2191], ["Ga", 0.6667, 0.8333, 0.2191], ["Ga", 0.5, 0.0, 0.2191], ["Ga", 0.6667, 0.3333, 0.2191], ["Ga", 0.8333, 0.6667, 0.2191], ["Ga", 0.8333, 0.1667, 0.2191], ["N", 0.1667, 0.6667, 0.2326], ["N", 0.3333, 1.0, 0.2326], ["N", 0.1667, 0.1667, 0.2326], ["N", 0.3333, 0.5, 0.2326], ["N", 0.5, 0.8333, 0.2326], ["N", 0.5, 0.3333, 0.2326], ["N", 0.6667, 0.6667, 0.2326], ["N", 0.8333, 1.0, 0.2326], ["N", 0.6667, 0.1667, 0.2326], ["N", 0.8333, 0.5, 0.2326], ["N", 0.0, 0.8333, 0.2326], ["N", 1.0, 0.3333, 0.2326], ["H", 0.3333, 1.0, 0.2541], ["H", 0.1667, 0.1667, 0.2541], ["H", 0.3333, 0.5, 0.2541], ["H", 0.5, 0.8333, 0.2541], ["H", 0.6667, 0.6667, 0.2541], ["H", 0.6667, 0.1667, 0.2541], ["H", 0.8333, 0.5, 0.2541], ["H", 0.0, 0.8333, 0.2541], ["H", 1.0, 0.3333, 0.2541], ["O", 0.7795, 0.249, 0.844], ["O", 0.3032, 0.9681, 0.6824], ["Nb", 0.4807, 0.8011, 0.8119], ["O", 0.8922, 0.0354, 0.8], ["O", 0.164, 0.8169, 0.7568], ["Nb", 0.3548, 0.9459, 0.7583], ["B", 0.5597, 0.3438, 0.8441], ["O", 0.1331, 0.0056, 0.9106], ["O", 0.7037, 0.6397, 0.7673], ["O", 0.8532, 0.0301, 0.6834], ["Nb", 0.699, 0.9648, 0.9385], ["O", 0.605, 0.296, 0.6281], ["O", 0.4343, 0.1253, 0.7387], ["O", 0.414, 0.3732, 0.9049], ["Nb", 0.8549, 0.9034, 0.6597], ["Nb", 0.5015, 0.3351, 0.938], ["B", 0.8892, 0.4436, 0.6889], ["B", 0.607, 0.4182, 0.6393], ["O", 0.3103, 0.9485, 0.9169], ["O", 0.2218, 0.4723, 0.7654], ["O", 0.84, 0.2163, 0.6306], ["O", 0.7939, 0.7394, 0.812], ["O", 0.0632, 0.4874, 0.8399], ["O", 0.3657, 0.1902, 0.9596], ["O", 0.9002, 0.5313, 0.7064], ["O", 0.8688, 0.5882, 0.8311], ["B", 0.0835, 0.689, 0.7705], ["O", 0.5148, 0.8546, 0.6687], ["Nb", 0.34, 0.8159, 0.9375], ["O", 0.882, 0.7729, 0.7225], ["O", 0.4798, 0.1991, 0.8437], ["O", 0.4153, 0.3772, 0.778], ["Nb", 0.4921, 0.9833, 0.6903], ["O", 0.533, 0.416, 0.8237], ["B", 0.5227, 0.8011, 0.6427], ["O", 0.5279, 0.4667, 0.6284], ["O", 0.9353, 0.7343, 0.9076], ["O", 0.292, 0.6933, 0.9052], ["O", 0.7098, 0.4948, 0.6581], ["O", 0.1898, 0.3398, 0.8172], ["O", 0.5096, 0.0448, 0.6279], ["B", 0.4201, 0.7022, 0.9025], ["O", 0.3458, 0.0383, 0.7924], ["Nb", 0.8851, 0.4403, 0.8492], ["B", 0.2296, 0.2282, 0.6421], ["B", 0.0118, 0.6742, 0.9594], ["O", 0.1584, 0.0409, 0.8263], ["O", 0.8429, 0.2617, 0.7473], ["O", 0.9043, 0.7075, 0.9611], ["O", 0.4517, 0.8737, 0.7785], ["Nb", 0.8468, 0.1224, 0.7212], ["O", 0.3191, 0.6842, 0.9643], ["O", 0.2791, 0.4587, 0.9243], ["O", 0.9783, 0.4709, 0.6307], ["Nb", 0.3295, 0.0262, 0.8333], ["O", 0.2938, 0.1585, 0.628], ["O", 0.506, 0.9656, 0.9579], ["O", 0.4049, 0.7076, 0.6296], ["O", 0.6425, 0.4408, 0.7246], ["B", 0.2888, 0.4204, 0.951], ["O", 0.8365, 0.9372, 0.9185], ["O", 0.9918, 0.5458, 0.9628], ["O", 0.8953, 0.4872, 0.8873], ["O", 0.5952, 0.3354, 0.7818], ["B", 0.5131, 0.3773, 0.7958], ["Nb", 0.7928, 0.0953, 0.8248], ["B", 0.8064, 0.6702, 0.8342], ["Nb", 0.8155, 0.6154, 0.7384], ["O", 0.0077, 0.8894, 0.675], ["O", 0.1436, 0.6468, 0.79], ["O", 0.6641, 0.5261, 0.92], ["O", 0.8143, 0.9903, 0.7436], ["O", 0.2509, 0.9782, 0.871], ["O", 0.7385, 0.1526, 0.791], ["O", 0.5178, 0.8225, 0.9166], ["Nb", 0.077, 0.1422, 0.8142], ["O", 0.8002, 0.1156, 0.9617], ["O", 0.9635, 0.1538, 0.845], ["O", 0.0566, 0.2519, 0.7217], ["O", 0.6902, 0.0993, 0.9069], ["O", 0.7253, 0.7123, 0.6724], ["O", 0.9473, 0.6099, 0.7638], ["Nb", 0.1981, 0.311, 0.7477], ["O", 0.1483, 0.796, 0.9594], ["O", 0.4478, 0.6035, 0.8917], ["O", 0.8839, 0.3466, 0.673], ["O", 0.6661, 0.8273, 0.9638], ["B", 0.9038, 0.3439, 0.6426], ["O", 0.5544, 0.2243, 0.9119], ["Nb", 0.4962, 0.3146, 0.7456], ["O", 0.1336, 0.1668, 0.7733], ["B", 0.2326, 0.9774, 0.8988], ["O", 0.7635, 0.6847, 0.8606], ["O", 0.1722, 0.3481, 0.9655], ["O", 0.6633, 0.0824, 0.7078], ["B", 0.6228, 0.1619, 0.9091], ["O", 0.4278, 0.4561, 0.9609], ["O", 0.3837, 0.8932, 0.8325], ["B", 0.3805, 0.4759, 0.9054], ["Nb", 0.9714, 0.8933, 0.931], ["O", 0.1999, 0.3194, 0.6299], ["O", 0.0144, 0.9917, 0.9643], ["O", 0.6443, 0.3779, 0.9638], ["B", 0.8475, 0.2561, 0.7756], ["O", 0.4037, 0.8864, 0.7235], ["O", 0.1957, 0.1709, 0.6683], ["O", 0.551, 0.167, 0.6707], ["O", 0.6617, 0.4065, 0.8636], ["B", 0.6994, 0.7084, 0.7905], ["Nb", 0.1574, 0.4868, 0.8036], ["B", 0.5549, 0.1636, 0.6426], ["O", 0.9686, 0.0023, 0.6287], ["B", 0.7517, 0.6353, 0.6539], ["O", 0.1681, 0.8721, 0.6292], ["Nb", 0.7807, 0.5775, 0.8908], ["Nb", 0.1855, 0.9898, 0.659], ["O", 0.3488, 0.3264, 0.7264], ["O", 0.9652, 0.3452, 0.7913], ["O", 0.639, 0.9274, 0.8361], ["O", 0.8288, 0.7058, 0.6306], ["O", 0.597, 0.7424, 0.7943], ["O", 0.3401, 0.6243, 0.8204], ["O", 0.6585, 0.8511, 0.6318]]}, "structure_after_r2scan": {"lattice_angstrom": [[9.567, 5.524, 0.0], [-9.567, 5.524, 0.0], [0.0, 0.0, 47.423]], "sites_fractional": [["Ga", 0.0015, 0.4991, 0.5925], ["Ga", 0.1675, 0.8382, 0.5921], ["Ga", 0.9969, 0.0009, 0.5911], ["Ga", 0.172, 0.3335, 0.5922], ["Ga", 0.3436, 0.6743, 0.5934], ["Ga", 0.3287, 0.1648, 0.5896], ["Ga", 0.5018, 0.4974, 0.5917], ["Ga", 0.6664, 0.8377, 0.5921], ["Ga", 0.5024, 0.0073, 0.5901], ["Ga", 0.6619, 0.3295, 0.5885], ["Ga", 0.8334, 0.6717, 0.5926], ["Ga", 0.8384, 0.1742, 0.5922], ["N", 0.1702, 0.6692, 0.5806], ["N", 0.3334, 0.0013, 0.5772], ["N", 0.1627, 0.1649, 0.5769], ["N", 0.3379, 0.5044, 0.5793], ["N", 0.5032, 0.8408, 0.5776], ["N", 0.4964, 0.3306, 0.5765], ["N", 0.6658, 0.6696, 0.5787], ["N", 0.8311, 0.004, 0.5784], ["N", 0.6721, 0.1706, 0.5769], ["N", 0.8322, 0.502, 0.5796], ["N", 0.9989, 0.8342, 0.5781], ["N", 0.0073, 0.3368, 0.5781], ["Ga", 0.1677, 0.6672, 0.5381], ["Ga", 0.3332, 0.0, 0.5366], ["Ga", 0.1656, 0.1665, 0.5365], ["Ga", 0.3338, 0.5007, 0.5377], ["Ga", 0.5006, 0.8342, 0.537], ["Ga", 0.499, 0.333, 0.536], ["Ga", 0.6666, 0.6673, 0.5374], ["Ga", 0.8327, 0.0007, 0.5373], ["Ga", 0.6677, 0.1667, 0.5363], ["Ga", 0.8338, 0.5012, 0.5374], ["Ga", 0.9999, 0.8337, 0.5371], ["Ga", 0.0013, 0.3335, 0.5372], ["N", 0.0, 0.5, 0.5234], ["N", 0.1667, 0.8333, 0.5234], ["N", 0.0, 0.0, 0.5234], ["N", 0.1667, 0.3333, 0.5234], ["N", 0.3333, 0.6667, 0.5234], ["N", 0.3333, 0.1667, 0.5234], ["N", 0.5, 0.5, 0.5234], ["N", 0.6667, 0.8333, 0.5234], ["N", 0.5, 0.0, 0.5234], ["N", 0.6667, 0.3333, 0.5234], ["N", 0.8333, 0.6667, 0.5234], ["N", 0.8333, 0.1667, 0.5234], ["Ga", 0.0, 0.5, 0.4821], ["Ga", 0.1667, 0.8333, 0.4821], ["Ga", 0.0, 0.0, 0.4821], ["Ga", 0.1667, 0.3333, 0.4821], ["Ga", 0.3333, 0.6667, 0.4821], ["Ga", 0.3333, 0.1667, 0.4821], ["Ga", 0.5, 0.5, 0.4821], ["Ga", 0.6667, 0.8333, 0.4821], ["Ga", 0.5, 0.0, 0.4821], ["Ga", 0.6667, 0.3333, 0.4821], ["Ga", 0.8333, 0.6667, 0.4821], ["Ga", 0.8333, 0.1667, 0.4821], ["N", 0.1667, 0.6667, 0.4686], ["N", 0.3333, 1.0, 0.4686], ["N", 0.1667, 0.1667, 0.4686], ["N", 0.3333, 0.5, 0.4686], ["N", 0.5, 0.8333, 0.4686], ["N", 0.5, 0.3333, 0.4686], ["N", 0.6667, 0.6667, 0.4686], ["N", 0.8333, 1.0, 0.4686], ["N", 0.6667, 0.1667, 0.4686], ["N", 0.8333, 0.5, 0.4686], ["N", 0.0, 0.8333, 0.4686], ["N", 1.0, 0.3333, 0.4686], ["Ga", 0.1667, 0.6667, 0.4274], ["Ga", 0.3333, 1.0, 0.4274], ["Ga", 0.1667, 0.1667, 0.4274], ["Ga", 0.3333, 0.5, 0.4274], ["Ga", 0.5, 0.8333, 0.4274], ["Ga", 0.5, 0.3333, 0.4274], ["Ga", 0.6667, 0.6667, 0.4274], ["Ga", 0.8333, 1.0, 0.4274], ["Ga", 0.6667, 0.1667, 0.4274], ["Ga", 0.8333, 0.5, 0.4274], ["Ga", 0.0, 0.8333, 0.4274], ["Ga", 1.0, 0.3333, 0.4274], ["N", 0.0, 0.5, 0.4139], ["N", 0.1667, 0.8333, 0.4139], ["N", 0.0, 0.0, 0.4139], ["N", 0.1667, 0.3333, 0.4139], ["N", 0.3333, 0.6667, 0.4139], ["N", 0.3333, 0.1667, 0.4139], ["N", 0.5, 0.5, 0.4139], ["N", 0.6667, 0.8333, 0.4139], ["N", 0.5, 0.0, 0.4139], ["N", 0.6667, 0.3333, 0.4139], ["N", 0.8333, 0.6667, 0.4139], ["N", 0.8333, 0.1667, 0.4139], ["Ga", 0.0, 0.5, 0.3726], ["Ga", 0.1667, 0.8333, 0.3726], ["Ga", 0.0, 0.0, 0.3726], ["Ga", 0.1667, 0.3333, 0.3726], ["Ga", 0.3333, 0.6667, 0.3726], ["Ga", 0.3333, 0.1667, 0.3726], ["Ga", 0.5, 0.5, 0.3726], ["Ga", 0.6667, 0.8333, 0.3726], ["Ga", 0.5, 0.0, 0.3726], ["Ga", 0.6667, 0.3333, 0.3726], ["Ga", 0.8333, 0.6667, 0.3726], ["Ga", 0.8333, 0.1667, 0.3726], ["N", 0.1667, 0.6667, 0.3591], ["N", 0.3333, 1.0, 0.3591], ["N", 0.1667, 0.1667, 0.3591], ["N", 0.3333, 0.5, 0.3591], ["N", 0.5, 0.8333, 0.3591], ["N", 0.5, 0.3333, 0.3591], ["N", 0.6667, 0.6667, 0.3591], ["N", 0.8333, 1.0, 0.3591], ["N", 0.6667, 0.1667, 0.3591], ["N", 0.8333, 0.5, 0.3591], ["N", 0.0, 0.8333, 0.3591], ["N", 1.0, 0.3333, 0.3591], ["H", 0.3333, 1.0, 0.3376], ["H", 0.1667, 0.1667, 0.3376], ["H", 0.3333, 0.5, 0.3376], ["H", 0.5, 0.8333, 0.3376], ["H", 0.6667, 0.6667, 0.3376], ["H", 0.6667, 0.1667, 0.3376], ["H", 0.8333, 0.5, 0.3376], ["H", 0.0, 0.8333, 0.3376], ["H", 1.0, 0.3333, 0.3376], ["Ga", 0.9993, 0.4987, 0.0], ["Ga", 0.1661, 0.8298, 0.0005], ["Ga", 0.0022, 0.9975, 0.0011], ["Ga", 0.1662, 0.3311, 0.0025], ["Ga", 0.3311, 0.6651, 0.0022], ["Ga", 0.3349, 0.1665, 0.998], ["Ga", 0.4914, 0.4929, 0.9996], ["Ga", 0.6663, 0.8287, 0.0023], ["Ga", 0.5025, 0.9949, 0.9976], ["Ga", 0.6647, 0.3372, 0.0005], ["Ga", 0.8364, 0.6656, 0.9992], ["Ga", 0.8312, 0.1605, 0.9992], ["N", 0.1645, 0.6647, 0.0148], ["N", 0.3353, 0.9978, 0.0111], ["N", 0.1693, 0.164, 0.0137], ["N", 0.3332, 0.5008, 0.015], ["N", 0.5013, 0.8327, 0.0143], ["N", 0.4955, 0.3308, 0.0142], ["N", 0.6653, 0.6585, 0.0121], ["N", 0.8347, 0.9974, 0.0141], ["N", 0.6648, 0.166, 0.0115], ["N", 0.833, 0.4995, 0.014], ["N", 0.0014, 0.8308, 0.0144], ["N", 0.9952, 0.3296, 0.0127], ["Ga", 0.166, 0.6664, 0.0552], ["Ga", 0.3339, 0.0, 0.0537], ["Ga", 0.1678, 0.166, 0.0547], ["Ga", 0.3341, 0.5006, 0.0554], ["Ga", 0.5, 0.8339, 0.055], ["Ga", 0.499, 0.3329, 0.0547], ["Ga", 0.6666, 0.6645, 0.0543], ["Ga", 0.8341, 0.0002, 0.055], ["Ga", 0.6661, 0.1664, 0.0538], ["Ga", 0.8334, 0.5004, 0.0547], ["Ga", 0.0002, 0.8327, 0.055], ["Ga", 0.9988, 0.3331, 0.0545], ["N", 0.0, 0.5, 0.0683], ["N", 0.1667, 0.8333, 0.0683], ["N", 0.0, 0.0, 0.0683], ["N", 0.1667, 0.3333, 0.0683], ["N", 0.3333, 0.6667, 0.0683], ["N", 0.3333, 0.1667, 0.0683], ["N", 0.5, 0.5, 0.0683], ["N", 0.6667, 0.8333, 0.0683], ["N", 0.5, 0.0, 0.0683], ["N", 0.6667, 0.3333, 0.0683], ["N", 0.8333, 0.6667, 0.0683], ["N", 0.8333, 0.1667, 0.0683], ["Ga", 0.0, 0.5, 0.1095], ["Ga", 0.1667, 0.8333, 0.1095], ["Ga", 0.0, 0.0, 0.1095], ["Ga", 0.1667, 0.3333, 0.1095], ["Ga", 0.3333, 0.6667, 0.1095], ["Ga", 0.3333, 0.1667, 0.1095], ["Ga", 0.5, 0.5, 0.1095], ["Ga", 0.6667, 0.8333, 0.1095], ["Ga", 0.5, 0.0, 0.1095], ["Ga", 0.6667, 0.3333, 0.1095], ["Ga", 0.8333, 0.6667, 0.1095], ["Ga", 0.8333, 0.1667, 0.1095], ["N", 0.1667, 0.6667, 0.123], ["N", 0.3333, 1.0, 0.123], ["N", 0.1667, 0.1667, 0.123], ["N", 0.3333, 0.5, 0.123], ["N", 0.5, 0.8333, 0.123], ["N", 0.5, 0.3333, 0.123], ["N", 0.6667, 0.6667, 0.123], ["N", 0.8333, 1.0, 0.123], ["N", 0.6667, 0.1667, 0.123], ["N", 0.8333, 0.5, 0.123], ["N", 0.0, 0.8333, 0.123], ["N", 1.0, 0.3333, 0.123], ["Ga", 0.1667, 0.6667, 0.1643], ["Ga", 0.3333, 1.0, 0.1643], ["Ga", 0.1667, 0.1667, 0.1643], ["Ga", 0.3333, 0.5, 0.1643], ["Ga", 0.5, 0.8333, 0.1643], ["Ga", 0.5, 0.3333, 0.1643], ["Ga", 0.6667, 0.6667, 0.1643], ["Ga", 0.8333, 1.0, 0.1643], ["Ga", 0.6667, 0.1667, 0.1643], ["Ga", 0.8333, 0.5, 0.1643], ["Ga", 0.0, 0.8333, 0.1643], ["Ga", 1.0, 0.3333, 0.1643], ["N", 0.0, 0.5, 0.1778], ["N", 0.1667, 0.8333, 0.1778], ["N", 0.0, 0.0, 0.1778], ["N", 0.1667, 0.3333, 0.1778], ["N", 0.3333, 0.6667, 0.1778], ["N", 0.3333, 0.1667, 0.1778], ["N", 0.5, 0.5, 0.1778], ["N", 0.6667, 0.8333, 0.1778], ["N", 0.5, 0.0, 0.1778], ["N", 0.6667, 0.3333, 0.1778], ["N", 0.8333, 0.6667, 0.1778], ["N", 0.8333, 0.1667, 0.1778], ["Ga", 0.0, 0.5, 0.2191], ["Ga", 0.1667, 0.8333, 0.2191], ["Ga", 0.0, 0.0, 0.2191], ["Ga", 0.1667, 0.3333, 0.2191], ["Ga", 0.3333, 0.6667, 0.2191], ["Ga", 0.3333, 0.1667, 0.2191], ["Ga", 0.5, 0.5, 0.2191], ["Ga", 0.6667, 0.8333, 0.2191], ["Ga", 0.5, 0.0, 0.2191], ["Ga", 0.6667, 0.3333, 0.2191], ["Ga", 0.8333, 0.6667, 0.2191], ["Ga", 0.8333, 0.1667, 0.2191], ["N", 0.1667, 0.6667, 0.2326], ["N", 0.3333, 1.0, 0.2326], ["N", 0.1667, 0.1667, 0.2326], ["N", 0.3333, 0.5, 0.2326], ["N", 0.5, 0.8333, 0.2326], ["N", 0.5, 0.3333, 0.2326], ["N", 0.6667, 0.6667, 0.2326], ["N", 0.8333, 1.0, 0.2326], ["N", 0.6667, 0.1667, 0.2326], ["N", 0.8333, 0.5, 0.2326], ["N", 0.0, 0.8333, 0.2326], ["N", 1.0, 0.3333, 0.2326], ["H", 0.3333, 1.0, 0.2541], ["H", 0.1667, 0.1667, 0.2541], ["H", 0.3333, 0.5, 0.2541], ["H", 0.5, 0.8333, 0.2541], ["H", 0.6667, 0.6667, 0.2541], ["H", 0.6667, 0.1667, 0.2541], ["H", 0.8333, 0.5, 0.2541], ["H", 0.0, 0.8333, 0.2541], ["H", 1.0, 0.3333, 0.2541], ["O", 0.8081, 0.2295, 0.8519], ["O", 0.3124, 0.9754, 0.6824], ["Nb", 0.4881, 0.7834, 0.8121], ["O", 0.8932, 0.0381, 0.8002], ["O", 0.171, 0.8051, 0.7601], ["Nb", 0.3637, 0.9287, 0.7582], ["B", 0.573, 0.3312, 0.8416], ["O", 0.1381, 0.0003, 0.9089], ["O", 0.7093, 0.6322, 0.7663], ["O", 0.8459, 0.0192, 0.6864], ["Nb", 0.7047, 0.9592, 0.938], ["O", 0.6108, 0.296, 0.6288], ["O", 0.451, 0.1075, 0.7366], ["O", 0.417, 0.3737, 0.9054], ["Nb", 0.8566, 0.9047, 0.6605], ["Nb", 0.508, 0.3342, 0.9372], ["B", 0.8999, 0.4326, 0.6899], ["B", 0.614, 0.419, 0.6398], ["O", 0.3161, 0.9469, 0.9176], ["O", 0.1962, 0.4212, 0.7677], ["O", 0.8419, 0.214, 0.6301], ["O", 0.8211, 0.7307, 0.8095], ["O", 0.093, 0.4851, 0.8434], ["O", 0.372, 0.1896, 0.9592], ["O", 0.9088, 0.5122, 0.7092], ["O", 0.8866, 0.5747, 0.8304], ["B", 0.0872, 0.6731, 0.7716], ["O", 0.5209, 0.8636, 0.669], ["Nb", 0.3428, 0.8127, 0.9378], ["O", 0.8977, 0.7556, 0.7225], ["O", 0.4985, 0.1867, 0.8403], ["O", 0.418, 0.3526, 0.7763], ["Nb", 0.4952, 0.9836, 0.6923], ["O", 0.5461, 0.4031, 0.8211], ["B", 0.525, 0.8062, 0.6429], ["O", 0.5368, 0.4687, 0.6285], ["O", 0.9392, 0.7271, 0.9074], ["O", 0.2975, 0.6953, 0.9047], ["O", 0.7164, 0.4961, 0.6587], ["O", 0.1656, 0.3002, 0.8183], ["O", 0.5131, 0.0458, 0.6278], ["B", 0.4239, 0.7009, 0.9021], ["O", 0.3706, 0.0363, 0.7911], ["Nb", 0.9092, 0.4255, 0.8464], ["B", 0.2331, 0.2311, 0.6421], ["B", 0.0118, 0.6694, 0.9591], ["O", 0.1606, 0.0022, 0.8247], ["O", 0.8538, 0.2284, 0.7566], ["O", 0.905, 0.7034, 0.9609], ["O", 0.4586, 0.8525, 0.7782], ["Nb", 0.8348, 0.0902, 0.7268], ["O", 0.3208, 0.6789, 0.9641], ["O", 0.2883, 0.4656, 0.9246], ["O", 0.9821, 0.4689, 0.6306], ["Nb", 0.341, 0.0133, 0.8317], ["O", 0.2967, 0.1605, 0.6282], ["O", 0.5074, 0.9614, 0.9582], ["O", 0.4054, 0.7138, 0.6302], ["O", 0.6428, 0.4316, 0.7227], ["B", 0.2962, 0.4223, 0.9509], ["O", 0.8387, 0.9306, 0.9177], ["O", 0.9924, 0.5413, 0.9627], ["O", 0.9108, 0.4809, 0.8844], ["O", 0.612, 0.3325, 0.7783], ["B", 0.524, 0.3639, 0.7932], ["Nb", 0.7942, 0.07, 0.8317], ["B", 0.8282, 0.6607, 0.8324], ["Nb", 0.8197, 0.5989, 0.7387], ["O", 0.0116, 0.8934, 0.6755], ["O", 0.148, 0.6224, 0.7895], ["O", 0.674, 0.5103, 0.9168], ["O", 0.7878, 0.9436, 0.7457], ["O", 0.2798, 0.9917, 0.8712], ["O", 0.7319, 0.1371, 0.8002], ["O", 0.5217, 0.8176, 0.917], ["Nb", 0.0713, 0.1049, 0.816], ["O", 0.8036, 0.111, 0.9612], ["O", 0.959, 0.0885, 0.8495], ["O", 0.0466, 0.2021, 0.7253], ["O", 0.6883, 0.0899, 0.9069], ["O", 0.7295, 0.713, 0.6729], ["O", 0.9508, 0.5975, 0.7651], ["Nb", 0.1932, 0.2659, 0.7494], ["O", 0.1488, 0.7913, 0.9592], ["O", 0.4503, 0.6026, 0.8904], ["O", 0.8957, 0.3418, 0.6726], ["O", 0.6682, 0.8224, 0.9637], ["B", 0.9092, 0.3411, 0.6422], ["O", 0.5547, 0.2169, 0.9119], ["Nb", 0.5022, 0.2959, 0.7433], ["O", 0.1383, 0.1252, 0.7752], ["B", 0.245, 0.9801, 0.8984], ["O", 0.7832, 0.6783, 0.8583], ["O", 0.1786, 0.3455, 0.965], ["O", 0.6606, 0.0721, 0.7131], ["B", 0.6222, 0.1542, 0.9088], ["O", 0.4345, 0.457, 0.9606], ["O", 0.3812, 0.8695, 0.8309], ["B", 0.3859, 0.4783, 0.9053], ["Nb", 0.9763, 0.887, 0.9295], ["O", 0.2027, 0.3217, 0.6298], ["O", 0.0173, 0.986, 0.9631], ["O", 0.6489, 0.3817, 0.9638], ["B", 0.8413, 0.2402, 0.7845], ["O", 0.3927, 0.8619, 0.7228], ["O", 0.2001, 0.1744, 0.6685], ["O", 0.569, 0.1662, 0.6713], ["O", 0.6699, 0.3949, 0.8619], ["B", 0.7164, 0.7016, 0.7901], ["Nb", 0.1626, 0.4683, 0.8044], ["B", 0.5647, 0.1632, 0.6431], ["O", 0.9698, 0.005, 0.6294], ["B", 0.7561, 0.6361, 0.6543], ["O", 0.1703, 0.8749, 0.6296], ["Nb", 0.7945, 0.5636, 0.8879], ["Nb", 0.1899, 0.9934, 0.6593], ["O", 0.3408, 0.2884, 0.726], ["O", 0.9419, 0.3514, 0.8012], ["O", 0.633, 0.9015, 0.8398], ["O", 0.8316, 0.7066, 0.6308], ["O", 0.616, 0.7363, 0.7964], ["O", 0.3498, 0.6003, 0.8183], ["O", 0.6597, 0.852, 0.632]]}, "definitions": "The barrier for holes is the channel's valence edge less the insulator's, and that for electrons is the insulator's conduction edge less the channel's. By our own rule, the glass's valence edge passes over one filled level for every 20 anions, which in oxides usually puts it 0.2 to 0.7 eV under the highest, and with nitrogen can put it further. Its conduction edge passes over up to as many empty levels that are spread over fewer than ten atoms.", "run_times": ["r²SCAN and HSE06 on the channel's crystal (4 atoms): 11 s on 16 vCPUs (Intel Xeon).", "melt, quench and vibrations of the glass with PET-MAD, 6 runs (108 atoms): 1,906 to 2,306 s each on 4 vCPUs (AMD EPYC).", "r²SCAN relaxation of the glass in the DFT code, 6 runs (108 atoms): 277 to 721 s each on 16 vCPUs (AMD EPYC, Intel Xeon).", "levels of the glass in the DFT code, once with HSE06 and twice with dielectric-dependent PBE0, 6 runs (108 atoms): 418 to 646 s each on 16 vCPUs (AMD EPYC, Intel Xeon).", "melt and quench of the insulator on the channel with PET-MAD, 10 runs (291 atoms): 758 to 3,425 s each on 16 vCPUs (AMD EPYC, Intel Xeon).", "r²SCAN relaxation of the stack in the DFT code, 10 runs (381 atoms): 578 to 895 s each on 16 vCPUs (Intel Xeon)."]}